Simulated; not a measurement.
{"formula": "RuSiON5H12F7", "space_group": "Pc", "property": "Bader charges", "method": {"name": "r²SCAN+rVV10, with Bader's analysis of the density", "program": "our DFT code", "known_error": "In our tests on over 100 crystals, our DFT code's and VASP's mean charges of an element differed by 0.01 e in the median, and by about 0.3 e at most, in perchlorates, where our DFT code's match a calculation with all the electrons."}, "notes": ["Sites are numbered by element in the order of the structure's list, and are given only where an element's atoms differ by 0.05 e or more.", "A Bader charge is not an oxidation state: in a salt it's usually smaller, and in an alloy it also counts how the atoms share the space.", "Our own script averages the atoms' charges, and gives any maximum of the density on a bond between two like atoms of a non-metal or metalloid to those atoms.", "The remaining notes are on the crystal's structure and ground state.", "In a crystal of molecules, the gap in r²SCAN+rVV10 was typically 35 to 45% narrower than by G₀W₀ in our tests."], "structure": {"cell": {"a": 6.684, "b": 7.373, "c": 10.264, "beta": 111.35}, "sites": [["Ru", "2a", 0.0013, 0.1696, -0.0022], ["Si", "2a", 0.4761, 0.3389, 0.4868], ["O", "2a", 0.156, 0.2309, 0.7758], ["N", "2a", 0.022, 0.4371, 0.071], ["N", "2a", 0.0866, 0.2119, 0.8619], ["N", "2a", 0.3212, 0.1294, 0.1361], ["N", "2a", 0.6716, 0.2034, 0.8859], ["N", "2a", 0.9586, 0.1087, 0.4516], ["H", "2a", 0.0358, 0.4295, 0.1732], ["H", "2a", 0.0986, 0.1789, 0.4964], ["H", "2a", 0.1536, 0.5061, 0.0699], ["H", "2a", 0.3227, 0.1123, 0.2352], ["H", "2a", 0.3883, 0.0185, 0.1088], ["H", "2a", 0.4155, 0.2393, 0.1384], ["H", "2a", 0.5927, 0.087, 0.8918], ["H", "2a", 0.6102, 0.3038, 0.9291], ["H", "2a", 0.6364, 0.2362, 0.7834], ["H", "2a", 0.8517, 0.1579, 0.493], ["H", "2a", 0.8893, 0.5123, 0.0178], ["H", "2a", 0.9049, 0.1359, 0.3469], ["F", "2a", 0.2314, 0.3829, 0.3663], ["F", "2a", 0.3581, 0.2868, 0.6037], ["F", "2a", 0.4467, 0.1141, 0.4357], ["F", "2a", 0.5006, 0.4419, 0.0403], ["F", "2a", 0.5978, 0.385, 0.3736], ["F", "2a", 0.7169, 0.2874, 0.6112], ["F", "2a", 0.9157, 0.1123, 0.1542]], "relaxed_in": "r²SCAN+rVV10", "starting_structure": "a measured one from the Crystallography Open Database"}, "values": {"mean_charges_e": {"Ru": 1.65, "Si": 3.41, "O": -0.37, "N": -0.88, "H": 0.47, "F": -0.84}, "charges_of_unlike_sites_e": {"N1": -1.13, "N2": 0.18, "N3": -1.14, "N4": -1.15, "N5": -1.14, "F1": -0.87, "F2": -0.86, "F3": -0.87, "F4": -0.87, "F5": -0.87, "F6": -0.87, "F7": -0.69}, "mean_basin_volumes_Å3": {"Ru": 11.6, "Si": 2.3, "O": 14.2, "N": 13.3, "H": 2.8, "F": 14.6}}, "ground_state": {"method": "r²SCAN+rVV10", "program": "our DFT code", "energy_above_hull_meV_per_atom": 44, "magnetic_order": "none"}, "run_times": {"this_property": ["Our DFT code, r²SCAN+rVV10 single point with Bader charges (54 atoms, 90 k-points): 50 s on 16 vCPUs (AMD EPYC)."]}}